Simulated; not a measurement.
{"formula": "NdVO4", "space_group": "I4_1/amd", "property": "formation and cohesive energy", "units": {"formation energy": "eV per atom"}, "notes": ["The measured volume is a single paper's, mostly at room temperature, and other papers' can differ from it by 1 or 2%.", "These energies are for 0 K, without zero-point motion, and without spin–orbit coupling unless their method names it.", "The starting structure is a measured one from the Crystallography Open Database, with 12 atoms in the primitive cell.", "Our PAW files hold the 4f electrons of Nd in the core, as those of a trivalent ion, so its 4f moments and levels are left out unless a method treats that shell by name.", "The ground states with a U are in PBE+U (U = 2.4 eV on V).", "A method without structure_from relaxed the crystal itself. Its time sums all of its runs on this crystal, with any search of magnetic orders. A method with structure_from starts from that ground state, whose runs its time leaves out, and so does one with relaxed_again_from, which then relaxes the crystal by its own method. Runs on elements and free atoms, which many crystals share, are mostly left out too. Machines differ, so like runs' times can differ severalfold. K-points are counted before symmetry."], "calculated": {"the local density approximation": [{"method": "LDA", "program": "our DFT code", "notes": ["Its PAW files were made for PBE, and in tests two programs' LDA formation energies typically differed by 0.01 eV per atom, and by 0.02 in oxides."], "values": {"formation energy": -3.277}, "volume_above_measured_percent": -3.2, "vCPU_hours": 0.062, "longest_run": "Our DFT code, LDA relaxation (12 atoms, 32 k-points, 7 steps): 10 s on 4 vCPUs (AMD EPYC)"}], "GGAs": [{"method": "BLYP", "program": "our DFT code", "values": {"formation energy": -3.169}, "volume_above_measured_percent": 6.2, "vCPU_hours": 0.07, "longest_run": "Our DFT code, BLYP relaxation (12 atoms, 32 k-points, 6 steps): 12 s on 4 vCPUs (AMD EPYC)"}, {"method": "PBE", "program": "VASP 6.6.1", "values": {"formation energy": -3.013}, "volume_above_measured_percent": 2.9}, {"method": "PBE", "program": "our DFT code", "values": {"formation energy": -3.003}, "volume_above_measured_percent": 3.2, "vCPU_hours": 0.07, "longest_run": "Our DFT code, PBE relaxation (12 atoms, 45 k-points, 6 steps): 14 s on 4 vCPUs (AMD EPYC)"}, {"method": "PBEsol", "program": "our DFT code", "values": {"formation energy": -3.04}, "volume_above_measured_percent": -0.4, "vCPU_hours": 0.061, "longest_run": "Our DFT code, PBEsol relaxation (12 atoms, 45 k-points, 5 steps): 10 s on 4 vCPUs (AMD EPYC)"}, {"method": "PBEsol", "program": "VASP 6.6.1", "values": {"formation energy": -3.056}, "volume_above_measured_percent": -0.6}, {"method": "revPBE", "program": "our DFT code", "values": {"formation energy": -2.876}, "volume_above_measured_percent": 5.4, "vCPU_hours": 0.061, "longest_run": "Our DFT code, revPBE relaxation (12 atoms, 45 k-points, 7 steps): 12 s on 4 vCPUs (AMD EPYC)"}, {"method": "RPBE", "program": "our DFT code", "values": {"formation energy": -2.876}, "volume_above_measured_percent": 6.2, "vCPU_hours": 0.063, "longest_run": "Our DFT code, RPBE relaxation (12 atoms, 45 k-points, 7 steps): 12 s on 4 vCPUs (AMD EPYC)"}], "GGAs with dispersion forces": [{"method": "BEEF-vdW", "program": "VASP 6.6.1", "values": {"formation energy": -3.038}, "volume_above_measured_percent": 4.3}, {"method": "optB86b-vdW", "program": "VASP 6.6.1", "values": {"formation energy": -3.161}, "volume_above_measured_percent": 1.0}, {"method": "optB88-vdW", "program": "VASP 6.6.1", "values": {"formation energy": -3.255}, "volume_above_measured_percent": 1.8}, {"method": "PBE+D3", "program": "our DFT code", "values": {"formation energy": -3.007}, "volume_above_measured_percent": 1.2, "vCPU_hours": 0.083, "longest_run": "Our DFT code, PBE+D3 relaxation (12 atoms, 45 k-points, 8 steps): 21 s on 4 vCPUs (AMD EPYC)"}, {"method": "rev-vdW-DF2", "program": "VASP 6.6.1", "values": {"formation energy": -3.153}, "volume_above_measured_percent": 1.2}, {"method": "revPBE+D3", "program": "our DFT code", "values": {"formation energy": -2.888}, "volume_above_measured_percent": 1.6, "vCPU_hours": 0.069, "longest_run": "Our DFT code, revPBE+D3 relaxation (12 atoms, 45 k-points, 7 steps): 12 s on 4 vCPUs (AMD EPYC)"}, {"method": "rVV10", "program": "VASP 6.6.1", "values": {"formation energy": -3.187}, "volume_above_measured_percent": 3.4}, {"method": "vdW-DF-cx", "program": "VASP 6.6.1", "values": {"formation energy": -3.092}, "volume_above_measured_percent": 0.2}, {"method": "vdW-DF2", "program": "VASP 6.6.1", "values": {"formation energy": -3.357}, "volume_above_measured_percent": 7.4}, {"method": "vdW-DF3-opt2", "program": "VASP 6.6.1", "values": {"formation energy": -3.184}, "volume_above_measured_percent": 0.8}], "meta-GGAs": [{"method": "LAK", "program": "VASP 6.6.1", "values": {"formation energy": -3.304}, "volume_above_measured_percent": 2.8, "notes_on_the_results": {"notes": ["Its formation energy is from double hcp Nd (space group P6_3/mmc, with weak antiferromagnetic 5d moments in LAK), bcc V (space group Im-3m, antiferromagnetic in LAK, unlike the real metal) and O₂ molecules."]}}, {"method": "MS2", "program": "VASP 6.6.1", "values": {"formation energy": -3.068}, "volume_above_measured_percent": 0.0}, {"method": "revTPSS", "program": "VASP 6.6.1", "notes": ["In our tests this functional took one or more elements, which it isn't run on, to energies that seem too low by over 0.1 eV per atom. A compound could do the same."], "values": {"formation energy": -2.975}, "volume_above_measured_percent": 1.5}, {"method": "r²SCAN", "program": "our DFT code", "values": {"formation energy": -3.252}, "volume_above_measured_percent": 1.0, "vCPU_hours": 0.11, "longest_run": "Our DFT code, r²SCAN relaxation (12 atoms, 45 k-points, 6 steps): 39 s on 4 vCPUs (Intel Xeon)"}, {"method": "r²SCAN", "program": "VASP 6.6.1", "values": {"formation energy": -3.268}, "volume_above_measured_percent": 0.9}, {"method": "r²SCAN+D3", "program": "our DFT code", "values": {"formation energy": -3.256}, "volume_above_measured_percent": 0.2, "vCPU_hours": 0.073, "longest_run": "Our DFT code, r²SCAN+D3 single point (12 atoms, 4×4×4 k-mesh, spin-polarised): 9 s on 4 vCPUs (AMD EPYC)"}, {"method": "r²SCAN+D4", "program": "our DFT code", "values": {"formation energy": -3.291}, "volume_above_measured_percent": 0.3, "vCPU_hours": 0.078, "longest_run": "Our DFT code, r²SCAN+D4 relaxation (12 atoms, 45 k-points, 6 steps): 13 s on 4 vCPUs (AMD EPYC)"}, {"method": "r²SCAN+rVV10", "program": "our DFT code", "values": {"formation energy": -3.285}, "volume_above_measured_percent": 0.0, "vCPU_hours": 0.077, "longest_run": "Our DFT code, r²SCAN+rVV10 relaxation (12 atoms, 45 k-points, 6 steps): 9 s on 4 vCPUs (AMD EPYC)"}, {"method": "SCAN", "program": "VASP 6.6.1", "values": {"formation energy": -3.288}, "volume_above_measured_percent": 0.1, "notes_on_the_results": {"notes": ["Its formation energy is from double hcp Nd (space group P6_3/mmc), bcc V (space group Im-3m, ferromagnetic in SCAN, unlike the real metal) and O₂ molecules."]}}], "functionals with a Hubbard U": [{"method": "PBE+U", "program": "our DFT code", "is_fitted_to_such_measurements": true, "notes": ["The reference energies of O₂, F₂, Cl₂ and each metal with a U, and most values of U, were fitted to measured formation enthalpies, which may have included this crystal's."], "values": {"formation energy": -3.152}, "volume_above_measured_percent": 3.3, "vCPU_hours": 0.1, "longest_run": "Our DFT code, PBE+U relaxation (12 atoms, 45 k-points, 6 steps): 20 s on 4 vCPUs (AMD EPYC)"}], "hybrid functionals": [{"method": "B3LYP", "program": "our DFT code", "values": {}, "volume_above_measured_percent": 3.2, "vCPU_hours": 0.38, "longest_run": "Our DFT code, B3LYP relaxation (12 atoms, 3×3×3 k-mesh, 5 steps): 55 s on 16 vCPUs (AMD EPYC)"}, {"method": "HSE06", "program": "our DFT code", "values": {"formation energy": -3.116}, "volume_above_measured_percent": 0.5, "vCPU_hours": 1.1, "longest_run": "Our DFT code, HSE06 relaxation (12 atoms, 3×3×3 k-mesh, 5 steps): 3.2 min on 16 vCPUs (Intel Xeon)", "notes_on_the_results": {"notes": ["Its formation energy is from double hcp Nd (space group P6_3/mmc), bcc V (space group Im-3m, ferromagnetic in the lowest state that our search found in HSE06, unlike the real metal; the moments lower it by about 35 meV per atom) and O₂ molecules."]}}, {"method": "HSE06+D3", "program": "our DFT code", "values": {"formation energy": -3.092}, "volume_above_measured_percent": -1.7, "vCPU_hours": 0.55, "longest_run": "Our DFT code, HSE06+D3 relaxation (12 atoms, 3×3×3 k-mesh, 5 steps): 78 s on 16 vCPUs (Intel Xeon)", "notes_on_the_results": {"notes": ["Its formation energy is from double hcp Nd (space group P6_3/mmc), bcc V (space group Im-3m, ferromagnetic in the lowest state that our search found in HSE06+D3, unlike the real metal; the moments lower it by about 35 meV per atom) and O₂ molecules."]}}, {"method": "HSEsol", "program": "our DFT code", "values": {"formation energy": -3.166}, "volume_above_measured_percent": -1.9, "vCPU_hours": 0.88, "longest_run": "Our DFT code, HSEsol relaxation (12 atoms, 3×3×3 k-mesh, 6 steps): 2.6 min on 16 vCPUs (AMD EPYC)", "notes_on_the_results": {"notes": ["Its formation energy is from double hcp Nd (space group P6_3/mmc), bcc V (space group Im-3m, ferromagnetic in the lowest state that our search found in HSEsol, unlike the real metal) and O₂ molecules."]}}, {"method": "PBE0", "program": "our DFT code", "values": {}, "volume_above_measured_percent": 0.5, "vCPU_hours": 0.56, "longest_run": "Our DFT code, PBE0 relaxation (12 atoms, 3×3×3 k-mesh, 5 steps): 87 s on 16 vCPUs (Intel Xeon)"}, {"method": "r²SCAN0", "program": "our DFT code", "values": {}, "volume_above_measured_percent": -0.6, "vCPU_hours": 0.43, "longest_run": "Our DFT code, r²SCAN0 relaxation (12 atoms, 3×3×3 k-mesh, 5 steps): 43 s on 16 vCPUs (AMD EPYC)"}, {"method": "r²SCANh", "program": "our DFT code", "values": {}, "volume_above_measured_percent": 0.3, "vCPU_hours": 0.4, "longest_run": "Our DFT code, r²SCANh relaxation (12 atoms, 3×3×3 k-mesh, 5 steps): 58 s on 16 vCPUs (AMD EPYC)"}]}, "without_a_value": [{"methods": ["AM05 in VASP"], "why": "It ran, and gave no value of this that we count. Its report says: Elemental O couldn't be calculated in AM05, so there is no formation energy."}, {"methods": ["r²SCAN in ABINIT"], "why": "Our set-up doesn't run it."}, {"methods": ["r²SCAN-L in VASP"], "why": "Our set-up doesn't run it."}, {"methods": ["OFR2 in VASP"], "why": "Our set-up doesn't run it."}]}